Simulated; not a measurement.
{"material": "LaCu₂ on Si(111)", "family": "metallic compounds on silicon and germanium", "design": {"semiconductor": "Si", "face": "(111)", "contact": "LaCu2"}, "name": "LaCu₂ on Si(111)", "semiconductor": "Si", "semiconductor_face": "(111)", "contact": "LaCu2", "contact_structure": "relaxed from COD 1524225", "contact_space_group": "P6/mmm", "spin": "none, so any magnetic order is left out", "terminating_element": null, "segregated_element": null, "method": "Periodic cells of alternating semiconductor and contact, each with two interfaces and its own orientation of the contact, which takes the strain. The learned potential PET-MAD chose each cell's endings and arrangement. Our DFT code then relaxed all but the semiconductor's middle in r²SCAN (PAW, 480 eV). A barrier joins r²SCAN's Fermi level to the bulk's HSE06 band edges through the electrostatic potential in that middle, with spin–orbit coupling in the valence edge. It and the interface energy are means of the cell's two interfaces. The interface energy is against the bulk semiconductor and the strained contact, whose strain energy is the learned potential's, at the chemical potentials given, which are in the middle of any range that is left free, and against the pure element for any added atoms. That with no reservoir has each cell at the potentials that favour it least, of those that the two crystals allow. A relaxation has settled once its forces are under 0.12 eV/Å and the next step promises under 0.03 eV, or once they are under 0.35 eV/Å and two steps have gained under 0.03 eV.", "check_against_measurements": {"summary": "This method failed its comparison with measurements on such contacts. Against published barriers of 12 compound contacts on Si and Ge, half of them sputtered nitrides and most with one reading, it was 0.30 eV off (root mean square). The difference between two contacts was 0.36 eV off, which is worse than the 0.26 eV of predicting none, and had the right sign in only 7 of 18 pairs that differ by 0.2 eV or more. Three of the nitrides, including the worst miss, had an amorphous layer at the interface, which the calculation lacks, but it fails without them too. SiGe and interface energies are unchecked. So these values are this method's, and aren't known to be a real contact's.", "properties": {}}, "notes": ["every interface is clean and at 0 K; the search lets the outer 3 to 4 Å of each crystal mix, which for a reactive metal can take up most or all of the contact, as that may be only 11 Å thick", "the search is short and can miss the lowest arrangement, and the barriers have no image lowering or band bending", "the k-mesh is shifted to leave out the zone's centre, so states at a band's very edge aren't sampled; a negative barrier means that the Fermi level lies in the band, and its size is rough", "VASP supplied the band edges' small steps from the k-mesh to the true extrema, and the spin–orbit shift"], "caution": "Some of these results are doubtful; see the notes after them.", "electron_barrier_eV": 0.43, "hole_barrier_eV": 0.69, "hse06_band_gap_eV": 1.12, "interface_energy_J_per_m2": -0.32, "interface_energy_with_no_reservoir_J_per_m2": -0.16, "values_are": "means over the cells", "cells_without_a_result": 0, "barrier_standard_error_eV": 0.14, "barrier_standard_error_is": "from the difference between a cell's two interfaces", "chemical_potentials_against_the_elements_eV": {"Si": 0.0, "La": -0.3, "Cu": -0.15}, "cells": [{"contact_face": "(0001)", "contact_strains_percent": [3.3, 3.3], "area_angstrom2": 51.3, "formula": "Cu24La16Si56", "electron_barrier_eV": 0.31, "hole_barrier_eV": 0.81, "interface_energy_J_per_m2": -0.52, "rough_electron_barriers_at_the_semiconductors_upper_and_lower_faces_from_the_field_in_its_middle_eV": [0.21, 0.42], "k_mesh": [4, 4, 1], "largest_force_eV_per_angstrom": 0.071, "relaxation_settled": true, "thickest_mixed_layer_angstrom": 4.0, "contact_atoms": 40, "contact_atoms_over_3.6_angstrom_from_the_semiconductors": 14, "structure_from_the_learned_potential": {"lattice_angstrom": [[7.693, 0.0, 0.0], [-3.846, 6.662, 0.0], [0.763, -2.938, 38.083]], "species": ["Cu", "Cu", "Cu", "Si", "Cu", "Cu", "Si", "Cu", "La", "La", "La", "Si", "Si", "Si", "Si", "Si", "Si", "Si", "Si", "Si", "Si", "Si", "Si", "Si", "Si", "Si", "Si", "Si", "Si", "Si", "Si", "Si", "Si", "Si", "Si", "Si", "Si", "Si", "Si", "Si", "Si", "Si", "Si", "Si", "Si", "Si", "Si", "Si", "Si", "Si", "Si", "Si", "Si", "Si", "Si", "Si", "Si", "Si", "Si", "Si", "Si", "La", "Si", "La", "Si", "La", "Cu", "Cu", "La", "Cu", "Si", "Cu", "Cu", "Cu", "Si", "La", "La", "La", "Cu", "Cu", "Cu", "Cu", "Cu", "Cu", "La", "La", "La", "Cu", "Cu", "Cu", "Cu", "Cu", "Cu", "La", "La", "La"], "cartesian_positions_angstrom": [[5.487, 0.469, -13.944], [2.934, 5.006, -13.715], [1.858, 2.857, -13.176], [3.194, 0.668, -13.211], [-2.227, 5.503, -13.014], [-0.757, 2.567, -12.854], [7.165, 0.152, -12.37], [4.836, 1.44, -11.761], [0.369, 5.006, -11.138], [3.995, 4.293, -10.716], [1.674, 1.25, -10.609], [-1.252, 2.534, -10.472], [6.368, 0.223, -10.145], [1.91, 3.408, -8.402], [3.83, 0.04, -8.415], [-1.808, 3.294, -8.252], [3.846, 6.59, -8.18], [1.93, 1.172, -7.48], [0.041, 4.525, -7.468], [3.882, 4.351, -7.47], [5.733, 1.083, -7.426], [1.923, 1.11, -5.104], [0.0, 4.442, -5.104], [5.77, 1.11, -5.104], [3.846, 4.442, -5.104], [3.846, 2.221, -4.318], [1.923, 5.552, -4.318], [0.0, 2.221, -4.318], [-1.923, 5.552, -4.318], [3.846, 2.221, -1.963], [1.923, 5.552, -1.963], [0.0, 2.221, -1.963], [-1.923, 5.552, -1.963], [-1.923, 3.331, -1.178], [-3.846, 6.662, -1.178], [1.923, 3.331, -1.178], [0.0, 6.662, -1.178], [-1.923, 3.331, 1.178], [-3.846, 6.662, 1.178], [1.923, 3.331, 1.178], [0.0, 6.662, 1.178], [0.0, 4.442, 1.963], [1.923, 1.11, 1.963], [3.846, 4.442, 1.963], [5.77, 1.11, 1.963], [0.0, 4.442, 4.318], [1.923, 1.11, 4.318], [3.846, 4.442, 4.318], [5.77, 1.11, 4.318], [1.923, 5.552, 5.104], [3.846, 2.221, 5.104], [-1.923, 5.552, 5.104], [0.0, 2.221, 5.104], [3.923, 2.277, 7.428], [0.003, 2.152, 7.434], [1.891, 5.445, 7.475], [-1.941, 5.571, 7.548], [3.876, 0.087, 8.224], [-1.818, 3.312, 8.273], [1.913, 3.173, 8.27], [3.74, 6.641, 8.335], [3.897, 4.002, 10.316], [4.379, 0.922, 10.443], [0.199, 4.58, 10.378], [6.527, 0.07, 10.574], [1.578, 0.922, 11.476], [4.169, -0.03, 12.652], [2.779, 5.638, 12.684], [6.21, 2.152, 12.809], [-2.398, 5.021, 12.841], [1.725, 3.58, 12.918], [3.437, 2.178, 13.724], [-0.157, 4.586, 13.816], [2.467, -0.006, 14.425], [0.113, 0.07, 14.333], [-2.71, 4.234, 15.765], [5.115, -0.154, 15.712], [1.205, 2.376, 15.785], [2.502, 4.388, 17.653], [2.509, -0.082, 17.316], [-1.353, 2.147, 17.61], [3.782, 2.115, 17.554], [-0.087, 4.386, 17.676], [-0.043, -0.064, 17.302], [-2.682, 4.393, 19.364], [5.057, -0.048, 19.368], [1.271, 2.092, 19.376], [2.492, 4.339, 21.482], [2.545, -0.056, 21.159], [-1.366, 2.153, 21.055], [3.763, 2.159, 21.529], [-0.026, 4.363, 21.046], [-0.081, -0.111, 21.104], [-2.406, 4.493, 22.994], [5.144, -0.029, 23.075], [0.958, 1.917, 23.024]]}, "structure_relaxed_in_r2scan": {"lattice_angstrom": [[7.693, 0.0, 0.0], [-3.846, 6.662, 0.0], [0.765, -2.979, 38.214]], "species": ["Cu", "Cu", "Cu", "Si", "Cu", "Cu", "Si", "Cu", "La", "La", "La", "Si", "Si", "Si", "Si", "Si", "Si", "Si", "Si", "Si", "Si", "Si", "Si", "Si", "Si", "Si", "Si", "Si", "Si", "Si", "Si", "Si", "Si", "Si", "Si", "Si", "Si", "Si", "Si", "Si", "Si", "Si", "Si", "Si", "Si", "Si", "Si", "Si", "Si", "Si", "Si", "Si", "Si", "Si", "Si", "Si", "Si", "Si", "Si", "Si", "Si", "La", "Si", "La", "Si", "La", "Cu", "Cu", "La", "Cu", "Si", "Cu", "Cu", "Cu", "Si", "La", "La", "La", "Cu", "Cu", "Cu", "Cu", "Cu", "Cu", "La", "La", "La", "Cu", "Cu", "Cu", "Cu", "Cu", "Cu", "La", "La", "La"], "cartesian_positions_angstrom": [[5.511, 0.468, -13.974], [2.889, 4.999, -13.689], [1.864, 2.846, -13.188], [3.214, 0.728, -13.252], [-2.201, 5.566, -13.037], [-0.711, 2.601, -12.858], [7.248, 0.188, -12.434], [4.878, 1.429, -11.776], [0.388, 5.036, -11.234], [3.987, 4.262, -10.781], [1.69, 1.241, -10.599], [-1.192, 2.527, -10.48], [6.408, 0.206, -10.215], [1.897, 3.412, -8.405], [3.808, 0.011, -8.425], [-1.816, 3.276, -8.254], [3.842, 6.595, -8.191], [1.937, 1.174, -7.467], [0.022, 4.517, -7.453], [3.863, 4.351, -7.468], [5.713, 1.065, -7.43], [1.923, 1.11, -5.104], [0.0, 4.442, -5.104], [5.77, 1.11, -5.104], [3.846, 4.442, -5.104], [3.846, 2.221, -4.318], [1.923, 5.552, -4.318], [0.0, 2.221, -4.318], [-1.923, 5.552, -4.318], [3.846, 2.221, -1.963], [1.923, 5.552, -1.963], [0.0, 2.221, -1.963], [-1.923, 5.552, -1.963], [-1.923, 3.331, -1.178], [-3.846, 6.662, -1.178], [1.923, 3.331, -1.178], [0.0, 6.662, -1.178], [-1.923, 3.331, 1.178], [-3.846, 6.662, 1.178], [1.923, 3.331, 1.178], [0.0, 6.662, 1.178], [0.0, 4.442, 1.963], [1.923, 1.11, 1.963], [3.846, 4.442, 1.963], [5.77, 1.11, 1.963], [0.0, 4.442, 4.318], [1.923, 1.11, 4.318], [3.846, 4.442, 4.318], [5.77, 1.11, 4.318], [1.923, 5.552, 5.104], [3.846, 2.221, 5.104], [-1.923, 5.552, 5.104], [0.0, 2.221, 5.104], [3.925, 2.237, 7.438], [-0.004, 2.135, 7.428], [1.906, 5.421, 7.454], [-1.94, 5.536, 7.506], [3.877, 0.031, 8.204], [-1.813, 3.303, 8.315], [1.906, 3.157, 8.282], [3.745, 6.619, 8.326], [3.867, 3.985, 10.344], [4.34, 0.896, 10.422], [0.217, 4.576, 10.511], [6.508, 0.052, 10.554], [1.584, 0.925, 11.587], [4.182, 0.032, 12.682], [2.776, 5.646, 12.705], [6.234, 2.152, 12.734], [-2.401, 5.019, 12.854], [1.786, 3.568, 12.956], [3.489, 2.192, 13.812], [-0.125, 4.615, 13.815], [2.469, -0.024, 14.46], [0.126, 0.121, 14.325], [-2.755, 4.252, 15.743], [5.129, -0.083, 15.703], [1.186, 2.427, 15.811], [2.501, 4.385, 17.695], [2.501, -0.067, 17.333], [-1.351, 2.162, 17.624], [3.777, 2.126, 17.567], [-0.102, 4.409, 17.643], [-0.046, -0.071, 17.372], [-2.636, 4.393, 19.378], [5.061, -0.034, 19.394], [1.218, 2.083, 19.397], [2.502, 4.323, 21.536], [2.562, -0.045, 21.213], [-1.395, 2.176, 21.158], [3.743, 2.159, 21.553], [-0.018, 4.362, 21.115], [-0.074, -0.145, 21.164], [-2.421, 4.511, 23.068], [5.162, -0.014, 23.16], [0.932, 1.915, 23.104]]}}, {"contact_face": "(10-10)", "contact_strains_percent": [3.3, -0.4], "area_angstrom2": 102.5, "formula": "Cu48La30Si117", "electron_barrier_eV": 0.55, "hole_barrier_eV": 0.57, "interface_energy_J_per_m2": -0.13, "rough_electron_barriers_at_the_semiconductors_upper_and_lower_faces_from_the_field_in_its_middle_eV": [0.3, 0.8], "depth_of_the_deepest_atom_whose_bonding_differs_from_the_bulks_angstrom": 4.0, "k_mesh": [4, 2, 1], "largest_force_eV_per_angstrom": 0.074, "relaxation_settled": true, "thickest_mixed_layer_angstrom": 2.6, "contact_atoms": 78, "contact_atoms_over_3.6_angstrom_from_the_semiconductors": 48, "structure_from_the_learned_potential": {"lattice_angstrom": [[7.693, 0.0, 0.0], [0.0, 13.324, 0.0], [1.931, 4.999, 38.824]], "species": ["Cu", "Cu", "Cu", "Cu", "Cu", "Cu", "Cu", "Cu", "Cu", "Cu", "Cu", "Cu", "Si", "Si", "Si", "Si", "La", "La", "La", "La", "Si", "Si", "Si", "Si", "La", "La", "Si", "Si", "Si", "Si", "Si", "Si", "Si", "Si", "Si", "Si", "Si", "Si", "Si", "Si", "Si", "Si", "Si", "Si", "Si", "Si", "Si", "Si", "Si", "Si", "Si", "Si", "Si", "Si", "Si", "Si", "Si", "Si", "Si", "Si", "Si", "Si", "Si", "Si", "Si", "Si", "Si", "Si", "Si", "Si", "Si", "Si", "Si", "Si", "Si", "Si", "Si", "Si", "Si", "Si", "Si", "Si", "Si", "Si", "Si", "Si", "Si", "Si", "Si", "Si", "Si", "Si", "Si", "Si", "Si", "Si", "Si", "Si", "Si", "Si", "Si", "Si", "Si", "Si", "Si", "Si", "Si", "Si", "Si", "Si", "Si", "Si", "Si", "Si", "Si", "Si", "Si", "Si", "Si", "Si", "Si", "Si", "Si", "Si", "Si", "Si", "Si", "Si", "Si", "Si", "Si", "Si", "Si", "Si", "Si", "La", "La", "La", "La", "La", "La", "Cu", "Cu", "Cu", "Cu", "Cu", "Cu", "Cu", "Cu", "Cu", "Cu", "Cu", "Cu", "La", "La", "La", "La", "La", "La", "Cu", "Cu", "Cu", "Cu", "Cu", "Cu", "Cu", "Cu", "Cu", "Cu", "Cu", "Cu", "La", "La", "La", "La", "La", "La", "Cu", "Cu", "Cu", "Cu", "Cu", "Cu", "Cu", "Cu", "Cu", "Cu", "Cu", "Cu", "La", "La", "La", "La", "La", "La"], "cartesian_positions_angstrom": [[7.511, 12.752, -15.297], [4.042, 12.753, -15.295], [7.681, 8.468, -15.187], [3.869, 8.468, -15.185], [0.001, 3.946, -14.754], [3.852, 3.947, -14.754], [7.675, 1.587, -14.18], [3.873, 1.588, -14.18], [3.853, 6.266, -14.046], [-0.002, 6.266, -14.047], [7.601, 10.678, -13.906], [3.95, 10.678, -13.907], [1.927, 2.663, -13.646], [5.775, 2.673, -13.561], [1.926, 5.036, -13.483], [5.772, 5.049, -13.454], [1.928, 12.876, -13.183], [1.928, 8.41, -12.85], [5.777, 8.416, -12.791], [5.772, 13.006, -12.593], [0.08, 10.919, -11.482], [3.772, 10.919, -11.483], [1.931, 5.646, -11.197], [5.776, 5.658, -11.165], [0.015, 3.303, -11.198], [3.833, 3.299, -11.2], [3.839, 6.901, -10.647], [0.024, 6.901, -10.647], [3.191, 13.237, -10.542], [0.665, 13.238, -10.54], [5.774, 10.258, -10.456], [1.925, 9.872, -10.407], [5.776, 3.322, -8.468], [1.93, 3.333, -8.445], [3.857, 6.703, -8.27], [-0.0, 6.704, -8.27], [3.792, 13.337, -8.251], [0.066, 13.336, -8.25], [5.772, 10.06, -8.158], [1.927, 10.006, -8.112], [3.861, 4.427, -7.54], [7.692, 4.428, -7.541], [5.775, 1.138, -7.533], [5.774, 7.804, -7.458], [1.929, 1.193, -7.429], [1.928, 7.763, -7.438], [3.842, 11.142, -7.415], [0.01, 11.141, -7.415], [5.77, 7.773, -5.104], [1.923, 7.773, -5.104], [0.0, 11.104, -5.104], [5.77, 1.11, -5.104], [3.846, 11.104, -5.104], [1.923, 1.11, -5.104], [0.0, 4.442, -5.104], [3.846, 4.442, -5.104], [0.0, 8.883, -4.318], [3.846, 8.883, -4.318], [1.923, 12.214, -4.318], [0.0, 2.221, -4.318], [5.77, 12.214, -4.318], [3.846, 2.221, -4.318], [1.923, 5.552, -4.318], [5.77, 5.552, -4.318], [0.0, 8.883, -1.963], [3.846, 8.883, -1.963], [1.923, 12.214, -1.963], [0.0, 2.221, -1.963], [5.77, 12.214, -1.963], [3.846, 2.221, -1.963], [1.923, 5.552, -1.963], [5.77, 5.552, -1.963], [1.923, 9.993, -1.178], [5.77, 9.993, -1.178], [3.846, 13.324, -1.178], [1.923, 3.331, -1.178], [0.0, 0.0, -1.178], [5.77, 3.331, -1.178], [3.846, 6.662, -1.178], [0.0, 6.662, -1.178], [1.923, 9.993, 1.178], [5.77, 9.993, 1.178], [3.846, 13.324, 1.178], [1.923, 3.331, 1.178], [7.693, 13.324, 1.178], [5.77, 3.331, 1.178], [3.846, 6.662, 1.178], [7.693, 6.662, 1.178], [3.846, 11.104, 1.963], [0.0, 11.104, 1.963], [5.77, 1.11, 1.963], [3.846, 4.442, 1.963], [1.923, 1.11, 1.963], [0.0, 4.442, 1.963], [5.77, 7.773, 1.963], [1.923, 7.773, 1.963], [3.846, 11.104, 4.318], [7.693, 11.104, 4.318], [5.77, 1.11, 4.318], [3.846, 4.442, 4.318], [1.923, 1.11, 4.318], [7.693, 4.442, 4.318], [5.77, 7.773, 4.318], [1.923, 7.773, 4.318], [5.77, 12.214, 5.104], [1.923, 12.214, 5.104], [0.0, 2.221, 5.104], [5.77, 5.552, 5.104], [3.846, 2.221, 5.104], [1.923, 5.552, 5.104], [0.0, 8.883, 5.104], [3.846, 8.883, 5.104], [5.763, 12.143, 7.359], [3.83, 2.222, 7.405], [0.001, 2.222, 7.406], [1.918, 12.142, 7.469], [3.842, 8.856, 7.551], [7.682, 8.856, 7.551], [1.915, 5.531, 7.529], [5.761, 5.517, 7.528], [3.806, 13.348, 8.203], [0.028, 13.347, 8.201], [1.914, 3.268, 8.3], [5.76, 3.243, 8.301], [5.762, 10.013, 8.368], [1.917, 9.973, 8.387], [3.84, 6.651, 8.492], [7.679, 6.651, 8.493], [5.767, 0.115, 9.483], [1.923, 6.659, 10.223], [5.773, 6.645, 10.226], [1.918, 11.208, 10.431], [1.912, 2.194, 10.433], [5.763, 11.237, 10.458], [5.771, 2.242, 10.512], [3.85, 8.912, 10.958], [-0.0, 8.915, 10.956], [3.832, 4.473, 11.297], [0.016, 4.477, 11.322], [3.759, 0.026, 11.587], [0.087, 13.349, 11.585], [1.932, 6.721, 12.554], [5.77, 6.718, 12.56], [1.929, 11.054, 12.749], [1.931, 2.325, 12.767], [5.773, 11.096, 12.741], [5.77, 2.284, 12.813], [5.775, 8.88, 13.752], [1.93, 8.861, 13.758], [5.77, 4.543, 13.801], [1.937, 4.555, 13.808], [5.778, 13.339, 13.919], [1.929, 13.341, 13.962], [-0.003, 11.069, 15.123], [0.001, 6.733, 14.989], [0.007, 2.284, 15.142], [3.857, 11.07, 15.122], [3.853, 6.734, 14.988], [3.845, 2.283, 15.14], [1.932, 8.915, 16.27], [1.934, 4.508, 16.283], [1.928, 13.343, 16.392], [5.779, 8.911, 16.274], [5.777, 4.506, 16.281], [5.782, 13.346, 16.369], [1.932, 11.112, 17.531], [1.932, 6.722, 17.448], [1.937, 2.275, 17.504], [5.783, 11.116, 17.53], [5.785, 6.719, 17.451], [5.778, 2.272, 17.499], [0.002, 13.34, 18.765], [0.005, 8.929, 18.771], [0.006, 4.494, 18.684], [3.855, 13.336, 18.754], [3.852, 8.928, 18.767], [3.853, 4.503, 18.685], [1.93, 11.118, 19.998], [1.916, 6.748, 19.909], [1.948, 2.25, 19.942], [5.781, 11.117, 19.998], [5.8, 6.748, 19.911], [5.769, 2.251, 19.94], [1.951, 13.364, 21.162], [1.93, 8.942, 21.343], [1.916, 4.482, 21.075], [5.765, 13.364, 21.163], [5.788, 8.942, 21.344], [5.806, 4.482, 21.076], [0.009, 2.224, 22.359], [0.005, 11.159, 22.413], [0.011, 6.71, 22.28], [3.854, 2.261, 22.345], [3.851, 11.146, 22.4], [3.856, 6.705, 22.204]]}, "structure_relaxed_in_r2scan": {"lattice_angstrom": [[7.693, 0.0, 0.0], [0.0, 13.324, 0.0], [1.93, 4.966, 38.893]], "species": ["Cu", "Cu", "Cu", "Cu", "Cu", "Cu", "Cu", "Cu", "Cu", "Cu", "Cu", "Cu", "Si", "Si", "Si", "Si", "La", "La", "La", "La", "Si", "Si", "Si", "Si", "La", "La", "Si", "Si", "Si", "Si", "Si", "Si", "Si", "Si", "Si", "Si", "Si", "Si", "Si", "Si", "Si", "Si", "Si", "Si", "Si", "Si", "Si", "Si", "Si", "Si", "Si", "Si", "Si", "Si", "Si", "Si", "Si", "Si", "Si", "Si", "Si", "Si", "Si", "Si", "Si", "Si", "Si", "Si", "Si", "Si", "Si", "Si", "Si", "Si", "Si", "Si", "Si", "Si", "Si", "Si", "Si", "Si", "Si", "Si", "Si", "Si", "Si", "Si", "Si", "Si", "Si", "Si", "Si", "Si", "Si", "Si", "Si", "Si", "Si", "Si", "Si", "Si", "Si", "Si", "Si", "Si", "Si", "Si", "Si", "Si", "Si", "Si", "Si", "Si", "Si", "Si", "Si", "Si", "Si", "Si", "Si", "Si", "Si", "Si", "Si", "Si", "Si", "Si", "Si", "Si", "Si", "Si", "Si", "Si", "Si", "La", "La", "La", "La", "La", "La", "Cu", "Cu", "Cu", "Cu", "Cu", "Cu", "Cu", "Cu", "Cu", "Cu", "Cu", "Cu", "La", "La", "La", "La", "La", "La", "Cu", "Cu", "Cu", "Cu", "Cu", "Cu", "Cu", "Cu", "Cu", "Cu", "Cu", "Cu", "La", "La", "La", "La", "La", "La", "Cu", "Cu", "Cu", "Cu", "Cu", "Cu", "Cu", "Cu", "Cu", "Cu", "Cu", "Cu", "La", "La", "La", "La", "La", "La"], "cartesian_positions_angstrom": [[7.469, 12.757, -15.304], [4.079, 12.757, -15.306], [7.704, 8.487, -15.236], [3.842, 8.488, -15.24], [0.0, 3.944, -14.75], [3.851, 3.944, -14.751], [7.663, 1.575, -14.134], [3.883, 1.576, -14.135], [3.852, 6.295, -14.108], [0.002, 6.294, -14.105], [7.597, 10.689, -13.906], [3.949, 10.689, -13.908], [1.927, 2.712, -13.648], [5.773, 2.71, -13.494], [1.928, 5.058, -13.522], [5.772, 5.061, -13.518], [1.927, 12.887, -13.205], [1.928, 8.371, -12.888], [5.772, 8.376, -12.818], [5.773, 13.058, -12.485], [0.091, 10.929, -11.468], [3.762, 10.928, -11.469], [1.928, 5.66, -11.215], [5.773, 5.679, -11.203], [0.029, 3.293, -11.042], [3.822, 3.288, -11.042], [3.824, 6.957, -10.64], [0.03, 6.955, -10.641], [3.178, 13.24, -10.528], [0.675, 13.243, -10.528], [5.773, 10.198, -10.466], [1.926, 9.803, -10.41], [5.772, 3.309, -8.448], [1.926, 3.323, -8.415], [3.852, 6.696, -8.28], [0.001, 6.696, -8.28], [3.787, 13.335, -8.24], [0.064, 13.335, -8.241], [5.773, 10.045, -8.159], [1.926, 9.995, -8.112], [3.857, 4.424, -7.535], [7.688, 4.424, -7.535], [5.772, 1.132, -7.526], [5.773, 7.791, -7.457], [1.925, 1.188, -7.42], [1.926, 7.753, -7.433], [3.842, 11.139, -7.421], [0.01, 11.139, -7.421], [5.77, 7.773, -5.104], [1.923, 7.773, -5.104], [0.0, 11.104, -5.104], [5.77, 1.11, -5.104], [3.846, 11.104, -5.104], [1.923, 1.11, -5.104], [0.0, 4.442, -5.104], [3.846, 4.442, -5.104], [0.0, 8.883, -4.318], [3.846, 8.883, -4.318], [1.923, 12.214, -4.318], [0.0, 2.221, -4.318], [5.77, 12.214, -4.318], [3.846, 2.221, -4.318], [1.923, 5.552, -4.318], [5.77, 5.552, -4.318], [0.0, 8.883, -1.963], [3.846, 8.883, -1.963], [1.923, 12.214, -1.963], [0.0, 2.221, -1.963], [5.77, 12.214, -1.963], [3.846, 2.221, -1.963], [1.923, 5.552, -1.963], [5.77, 5.552, -1.963], [1.923, 9.993, -1.178], [5.77, 9.993, -1.178], [3.846, 13.324, -1.178], [1.923, 3.331, -1.178], [0.0, 0.0, -1.178], [5.77, 3.331, -1.178], [3.846, 6.662, -1.178], [0.0, 6.662, -1.178], [1.923, 9.993, 1.178], [5.77, 9.993, 1.178], [3.846, 13.324, 1.178], [1.923, 3.331, 1.178], [7.693, 13.324, 1.178], [5.77, 3.331, 1.178], [3.846, 6.662, 1.178], [7.693, 6.662, 1.178], [3.846, 11.104, 1.963], [0.0, 11.104, 1.963], [5.77, 1.11, 1.963], [3.846, 4.442, 1.963], [1.923, 1.11, 1.963], [0.0, 4.442, 1.963], [5.77, 7.773, 1.963], [1.923, 7.773, 1.963], [3.846, 11.104, 4.318], [7.693, 11.104, 4.318], [5.77, 1.11, 4.318], [3.846, 4.442, 4.318], [1.923, 1.11, 4.318], [7.693, 4.442, 4.318], [5.77, 7.773, 4.318], [1.923, 7.773, 4.318], [5.77, 12.214, 5.104], [1.923, 12.214, 5.104], [0.0, 2.221, 5.104], [5.77, 5.552, 5.104], [3.846, 2.221, 5.104], [1.923, 5.552, 5.104], [0.0, 8.883, 5.104], [3.846, 8.883, 5.104], [5.767, 12.176, 7.351], [3.838, 2.234, 7.411], [0.007, 2.235, 7.412], [1.923, 12.142, 7.46], [3.857, 8.873, 7.536], [7.68, 8.873, 7.535], [1.923, 5.544, 7.52], [5.768, 5.527, 7.528], [3.8, 13.367, 8.235], [0.044, 13.366, 8.232], [1.923, 3.28, 8.302], [5.769, 3.261, 8.302], [5.769, 10.052, 8.374], [1.922, 9.991, 8.392], [3.848, 6.676, 8.504], [7.688, 6.677, 8.506], [5.771, 0.064, 9.541], [1.921, 6.693, 10.261], [5.77, 6.693, 10.274], [1.922, 11.23, 10.442], [1.919, 2.178, 10.433], [5.769, 11.225, 10.532], [5.77, 2.216, 10.513], [3.839, 8.932, 10.944], [0.008, 8.932, 10.948], [3.834, 4.467, 11.242], [0.013, 4.466, 11.263], [3.746, 0.033, 11.57], [0.101, 13.355, 11.572], [1.926, 6.704, 12.597], [5.773, 6.706, 12.608], [1.928, 11.044, 12.759], [1.926, 2.326, 12.774], [5.769, 11.078, 12.806], [5.773, 2.316, 12.813], [5.774, 8.856, 13.817], [1.926, 8.846, 13.799], [5.77, 4.552, 13.834], [1.931, 4.551, 13.826], [5.776, 13.345, 13.936], [1.925, 13.332, 13.972], [0.014, 11.09, 15.131], [0.014, 6.708, 15.032], [0.016, 2.284, 15.126], [3.843, 11.087, 15.126], [3.842, 6.714, 15.022], [3.843, 2.279, 15.116], [1.924, 8.906, 16.312], [1.936, 4.497, 16.304], [1.921, 13.348, 16.407], [5.781, 8.907, 16.316], [5.772, 4.496, 16.305], [5.786, 13.348, 16.381], [1.926, 11.111, 17.566], [1.924, 6.714, 17.503], [1.928, 2.277, 17.521], [5.781, 11.115, 17.556], [5.786, 6.713, 17.498], [5.78, 2.27, 17.514], [0.008, 13.347, 18.774], [0.012, 8.943, 18.824], [0.013, 4.503, 18.72], [3.856, 13.341, 18.742], [3.853, 8.933, 18.811], [3.852, 4.518, 18.707], [1.936, 11.11, 20.028], [1.917, 6.748, 19.956], [1.956, 2.247, 19.954], [5.774, 11.109, 20.022], [5.796, 6.75, 19.947], [5.756, 2.25, 19.949], [1.971, 13.37, 21.179], [1.923, 8.931, 21.383], [1.895, 4.466, 21.117], [5.74, 13.37, 21.173], [5.788, 8.93, 21.378], [5.818, 4.47, 21.113], [0.01, 2.204, 22.383], [0.009, 11.161, 22.451], [0.01, 6.723, 22.368], [3.855, 2.28, 22.369], [3.857, 11.103, 22.446], [3.858, 6.687, 22.286]]}}], "notes_on_the_results": {"notes": ["in all of its cells the two crystals have mixed, so the interface isn't abrupt: the barrier there is that of the mixed layer found, and not of the contact's own crystal and face, and the interface energy includes the heat of that reaction, as far as this thin cell and short search let it go", "the search could add or remove atoms at the chemical potentials given, as if from a reservoir, and the interface energy includes what that gained; had the two crystals been their only source, with pure elements left over, the same cells would give −0.16 J/m², or less if those elements reacted in turn"]}, "run_times": ["structure search with the learned potential PET-MAD, 2 runs (96 to 195 atoms): 299 to 589 s each on 16 vCPUs (Intel Xeon).", "r²SCAN relaxation in our DFT code, 2 runs (96 to 195 atoms): 86 to 259 s each on 16 vCPUs (AMD EPYC).", "r²SCAN single point in our DFT code (96 atoms): 251 s on 16 vCPUs (AMD EPYC).", "r²SCAN single point in our DFT code (195 atoms): 257 s on 16 vCPUs (AMD EPYC)."]}